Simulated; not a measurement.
{"formula": "YGaGe", "space_group": "P3m1", "property": "optical response and colour of a metal", "method": {"name": "r²SCAN", "program": "dft", "known_error": "In our tests on 21 metals, its reflectance near 633 nm missed the measured one by 4 percentage points in the median, but by 19 to 28 in copper, TiN and AuAl₂, and in an earlier test by 38 in VN."}, "notes": ["The spectrum is that of independent particles, without local fields or spin–orbit coupling. The free electrons' damping isn't calculated, but taken as 0.1 eV. The transitions between bands are smeared by 0.1 eV, and their lifetimes, which would smooth peaks and dips, are left out.", "A reflectance is a flat surface's at normal incidence, and the colour is that of its mirror reflection in daylight. They and ε are means over polarisations. The film is free-standing and has that mean ε, and the sunlight is AM1.5G. The sphere is far smaller than the wavelength, and a value for a range is a mean over photon energy. The dip is the lowest clear local minimum from 390 to 750 nm, and its place is only rough.", "The lowest plasmon is taken as the first energy at which ε₁ rises through zero with an ε₂ under 2, or under 5 if that zero is sharp. The strongest peak of energy loss can lie far higher. Over 8 eV ε₁ often grazes zero, so the plasmon can be many eV wide, and another zero could have counted. Its energy hasn't been tested against measurement."], "structure": {"cell": {"a": 4.102, "c": 4.329}, "sites": [["Y", "1a", 0, 0, 0], ["Ga", "1b", "1/3", "2/3", 0.4035], ["Ge", "1c", "2/3", "1/3", 0.5804]], "relaxed_in": "r²SCAN", "starting_structure": "a calculated one from the Alexandria database"}, "values": {"unscreened_plasma_energy_of_free_electrons_eV": 2.38, "least_unscreened_plasma_energy_over_polarisations_eV": 2.14, "polarisation_of_plasmon_and_onset": "across c", "lowest_plasmon_eV": 14.9, "interband_onset_eV": null, "reflectance_percent": {"450 nm": 49, "550 nm": 47, "633 nm": 49, "650 nm": 49}, "permittivity_at_633_nm": {"ε1": 5.3, "ε2": 18}, "dip_in_reflectance": {"wavelength_nm": 540, "reflectance_percent": 46}, "interband_ε2": {"0.5 eV": 67, "0.75 eV": 49, "1 eV": 35, "1.25 eV": 27, "1.5 eV": 23, "2 eV": 18, "3 eV": 19, "5 eV": 9.7}, "colour_CIELAB": {"L*": 74, "a*": 2, "b*": -2, "C*": 2}, "sunlight_absorbed_by_an_opaque_piece_percent": 47, "daylight_through_a_10_nm_film_percent": 25, "width_of_hyperbolic_range_eV": 0.0, "absorption_of_a_small_sphere_in_water_um2_per_um3": {"400 to 700 nm": 12, "700 to 1350 nm": 5.3}, "mean_interband_ε2_from_800_to_2500_nm": 39}, "ground_state": {"method": "r²SCAN", "program": "dft", "energy_above_hull_meV_per_atom": 5, "magnetic_order": "none"}, "notes_on_the_results": {"notes": ["The free electrons' plasma energy is 2.38 eV (2.5 across c and 2.1 along c). The plasmon is given for light polarised across c, where the crystal conducts best. That polarisation's ε₁ first rises through zero at 0.27 eV, but with an ε₂ of 57 that is too damped to count as a plasmon. The lowest zero that is sharp, or has little loss, is the plasmon at 14.90 eV.", "Up to 8 eV, the mean ε₂ of the transitions between bands has a local peak of 68 at 0.6 eV. For light polarised across c, the ε₂ of the transitions between bands is already over 1 at 0.3 eV, the lowest energy that is looked at, so no onset is given. A clear window, in which it stays under 1 just above the plasmon, is looked for only where the plasmon lies under 5 eV.", "The absorption of a small sphere of it in water has no strong, clear peak between 0.5 and 5 eV, but rises to 51 μm² per μm³ by 5 eV. The sphere's plasmon needs ε₁ near −3.5 and a small ε₂.", "From 3.81 eV to 4.08 eV, ε₁ is negative for one polarisation and positive for another, and that is the widest of several such stretches. But to count as hyperbolic it has to be larger in size than ε₂ in both, and no such range is 0.05 eV wide. Within that stretch it comes nearest at 3.96 eV, where ε is −2.8 + 19i across c and 0.34 + 12i along c."]}, "run_times": {"this_property": ["r²SCAN single point with independent-particle optics (3 atoms, 1,080 k-points, 44 bands, k·p interpolation between the k-points): 28 s on 4 vCPUs (AMD EPYC)."]}}